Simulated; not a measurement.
{"material": "amorphous SiO₂/largely crystalline HfO₂ with an oxide layer of 75% Zr and 25% Ge", "family": "dipole layers between amorphous silica and largely crystalline hafnia", "design": {"dopant": "Zr", "codopant": "Ge", "share": 25}, "added_cations_1e14_per_cm2": {"Ge": 1.81, "Zr": 5.44}, "method": "Learned potentials made this structure. NEP89 quenched the two films, and PET-MAD relaxed them, and then, with every mass set to 25 u, melted the middle of the stack at 5000 K, held it at 3200 K for 4.5 ps, cooled it to 1400 K in 9 ps and then to 100 K, and relaxed it. r²SCAN at 500 eV (PAW, Γ point, dipole correction) then relaxed it for up to 12 steps, towards 0.12 eV/Å. Atoms tagged 0 stayed where the potentials put them, and those tagged 2 moved as one body. The undoped stacks' and crystalline oxides' values were calculated beforehand in the DFT code, with the same PAW files. A threshold shift is the vacuum step of a blank, which is the same stack with a layer of HfO₂, less this stack's.", "check_against_measurements": "This method missed its check: for six elements, differences between mean shifts were 0.32 V off, where 0.25 was allowed and predicting no change gives 0.44. That supports a large change's direction, and not its size. The other quantities are unchecked. No measured shift was compared for Ge. No measured shift was compared for Zr.", "limits": "There is no silicon channel, gate metal or fixed charge, and the layer was put at the interface by hand. The potentials have no explicit long-range electrostatics. PET-MAD's energies favour large dipoles more than r²SCAN's do, so it probably exaggerates differences between layers. The slab's free faces can set its gap. The melt's height is fixed by an assumed volume for each oxide, which the added thickness mostly repeats.", "note": "This is one small glass. Its step scatters from glass to glass by 0.6 to 1.2 V, depending on the layer, so only the mean of many is a prediction. A state's shares are as the DFT code divides it among the atoms, and another division would give other shares.", "zero_of_the_shifts": "The blank only adds HfO₂ to HfO₂, which should shift nothing, yet its vacuum step lies 0.26 ± 0.05 V from that of the stack with no layer, for an unknown cause. So the zero of these shifts is unsure by about that much, and those from the blank were mostly more negative than the measured ones. This layer's mean shift is negative from the blank and positive from the stack with no layer, so the calculation doesn't show which way it moves a threshold.", "threshold_shift_of_all_cells_V": {"mean": -0.097, "standard_error": 0.07, "cells": 127, "mean_from_the_stack_with_no_layer": 0.168}, "r2SCAN": {"vacuum_step_hafnia_less_silica_eV": -1.404, "slab_gap_eV": 4.16, "highest_filled_state_shares": {"O": 0.94, "Si": 0.0, "Hf": 0.05, "Zr": 0.0, "Ge": 0.0}, "lowest_empty_state_shares": {"O": 0.55, "Si": 0.03, "Hf": 0.14, "Zr": 0.1, "Ge": 0.18}, "threshold_shift_V": 0.234, "largest_force_left_eV_per_angstrom": 0.115, "dopants": {"Ge": {"effective_coordination_number": 3.9, "oxygen_bond_angstrom": 1.757, "share_of_its_oxygens_on_Si": 0.43, "share_of_its_oxygens_on_Hf": 0.43}, "Zr": {"effective_coordination_number": 5.17, "oxygen_bond_angstrom": 2.068, "share_of_its_oxygens_on_Si": 0.21, "share_of_its_oxygens_on_Hf": 0.79}}, "Si_O_Si_bridges": 43, "oxygens_on_one_Si": 10, "O_O_bonds": 0}, "structure_from_the_learned_potentials": {"cell_angstrom": [10.5, 10.5, 29.0], "elements": "O O O O O Si Si O O O O O O O Si O O Si O O O Si Si Si Si O O Si O O O Si O Si O O O O O O O Si O O O Si O Si O O Si Si O O Si O Si O O Si Si O O O Si O Si O O Si O Si Hf Hf Hf Hf Hf O O O O Hf O O Hf O Hf Hf Hf O O O O Hf O Hf O O O O O O O O O O O O O O O Hf Hf O Hf O Hf O O O Hf O Hf O O O O Hf O Hf O Hf Hf Hf O O O O O O O O O Hf Zr O Ge O O O O O O Zr O Zr O O Zr Zr O O O O O Ge O Zr", "tags": "111011110011111000011110100010110000011011011000010000010010110001100001212121212122212122111222111222212211211212212212111122111111212212212211111111111111111111111111", "positions_angstrom": [[1.247, 0.087, 11.991], [2.567, 8.322, 10.651], [1.946, 4.791, 10.046], [6.349, 4.383, 5.667], [6.861, 9.009, 9.141], [3.555, 8.282, 11.963], [1.581, 3.794, 11.279], [4.767, 7.277, 11.545], [3.03, 7.819, 6.019], [0.044, 4.913, 8.398], [0.029, 0.381, 9.692], [8.711, 3.787, 13.989], [7.97, 0.544, 10.199], [5.143, 4.748, 11.012], [1.324, 0.796, 10.525], [4.617, 9.996, 6.188], [5.6, 1.878, 5.673], [1.66, 4.864, 8.454], [2.139, 3.711, 7.422], [2.543, 7.694, 13.147], [7.18, 6.196, 11.8], [7.254, 3.277, 14.528], [2.517, 9.167, 9.28], [7.954, 4.515, 5.931], [5.833, 6.209, 10.886], [3.749, 8.804, 8.368], [10.024, 2.492, 7.353], [2.183, 3.877, 5.801], [6.696, 2.726, 9.839], [4.959, 3.397, 7.747], [1.309, 2.371, 10.602], [9.674, 3.01, 12.934], [3.728, 3.622, 5.371], [8.817, 10.15, 6.067], [9.662, 0.844, 5.336], [1.021, 2.878, 5.205], [1.15, 9.013, 8.366], [6.945, 1.68, 14.241], [6.275, 6.55, 9.329], [2.187, 6.271, 7.859], [0.265, 4.028, 12.233], [4.398, 3.368, 11.39], [5.723, 0.973, 8.146], [9.299, 8.674, 9.869], [2.608, 0.225, 9.735], [6.803, 7.678, 8.218], [1.872, 5.429, 5.392], [10.202, 9.527, 8.85], [5.679, 7.827, 7.049], [2.687, 1.026, 14.26], [5.149, 3.364, 6.119], [10.038, 2.383, 5.725], [9.385, 9.998, 7.569], [8.171, 4.303, 7.547], [5.798, 0.552, 6.564], [4.174, 2.534, 9.99], [9.48, 3.697, 8.295], [8.848, 3.365, 5.185], [8.573, 2.338, 11.951], [4.233, 8.568, 6.854], [7.899, 9.445, 10.303], [9.196, 3.03, 9.698], [7.244, 10.468, 6.184], [8.555, 5.945, 5.415], [9.135, 7.288, 6.134], [2.958, 3.719, 12.113], [5.389, 2.372, 8.927], [8.223, 7.359, 7.493], [0.26, 7.228, 6.312], [1.817, 6.752, 6.347], [8.934, 8.699, 5.333], [8.079, 2.124, 10.426], [0.968, 1.357, 23.379], [5.186, 5.108, 19.752], [3.562, 3.107, 22.294], [10.466, 8.612, 19.745], [8.81, 6.607, 22.27], [4.163, 3.207, 19.972], [2.446, 4.856, 21.998], [6.618, 8.339, 18.14], [7.691, 4.858, 21.986], [3.196, 1.361, 16.431], [4.933, 3.111, 23.767], [7.375, 10.101, 23.804], [6.227, 1.355, 23.39], [8.899, 9.89, 20.191], [3.563, 6.609, 22.291], [6.4, 1.133, 16.213], [8.808, 10.107, 22.27], [2.119, 3.105, 23.815], [4.713, 2.09, 15.291], [10.054, 7.251, 13.463], [2.105, 10.228, 16.58], [6.227, 4.857, 23.387], [10.177, 3.107, 23.746], [0.972, 4.854, 23.381], [10.2, 0.013, 18.086], [5.103, 2.306, 12.369], [4.134, 8.228, 17.862], [4.972, 1.363, 21.808], [4.973, 8.357, 21.807], [7.376, 6.607, 23.802], [2.118, 6.607, 23.807], [3.753, 9.939, 20.193], [7.692, 8.356, 21.983], [10.219, 1.36, 21.789], [8.822, 3.359, 20.12], [1.13, 10.068, 20.296], [10.22, 8.361, 21.791], [6.173, 10.269, 19.608], [4.423, 6.629, 15.906], [6.229, 8.354, 23.386], [7.916, 9.955, 18.424], [7.375, 3.108, 23.804], [0.971, 8.358, 23.378], [3.873, 6.642, 20.112], [3.56, 10.11, 22.29], [4.931, 10.11, 23.762], [9.212, 5.118, 17.994], [2.117, 10.108, 23.811], [0.545, 9.215, 16.785], [1.532, 5.42, 18.545], [4.6, 1.099, 19.636], [7.542, 1.39, 17.997], [10.178, 6.608, 23.745], [4.932, 6.609, 23.767], [9.181, 8.225, 18.001], [5.119, 8.397, 19.651], [6.597, 4.526, 18.377], [2.812, 6.837, 17.405], [0.525, 9.579, 14.495], [10.403, 4.73, 19.67], [8.809, 3.108, 22.271], [0.64, 1.321, 19.603], [2.444, 1.359, 21.996], [10.22, 4.855, 21.793], [4.885, 1.268, 17.649], [2.447, 8.361, 21.997], [4.97, 4.862, 21.808], [1.352, 8.094, 18.251], [10.176, 10.113, 23.744], [7.691, 1.356, 21.992], [9.423, 6.617, 20.105], [5.877, 8.308, 16.113], [2.543, 3.628, 18.533], [10.481, 1.853, 13.77], [1.126, 0.551, 13.651], [6.826, 7.903, 14.416], [4.168, 9.699, 12.478], [7.309, 3.178, 16.203], [6.987, 6.416, 16.57], [1.428, 7.424, 15.759], [7.643, 9.015, 11.822], [5.647, 5.031, 16.316], [5.091, 10.077, 15.348], [7.917, 6.605, 18.453], [2.536, 1.479, 18.725], [10.363, 2.768, 18.163], [8.412, 3.204, 18.098], [8.036, 7.488, 12.999], [4.065, 5.078, 17.933], [7.404, 9.89, 16.377], [1.278, 3.253, 20.179], [2.465, 3.148, 16.634], [6.475, 6.673, 19.95], [1.07, 7.828, 14.056], [6.14, 4.444, 14.425], [4.724, 0.816, 13.607]]}, "structure_after_r2SCAN": {"cell_angstrom": [10.5, 10.5, 29.0], "elements": "O O O O O Si Si O O O O O O O Si O O Si O O O Si Si Si Si O O Si O O O Si O Si O O O O O O O Si O O O Si O Si O O Si Si O O Si O Si O O Si Si O O O Si O Si O O Si O Si Hf Hf Hf Hf Hf O O O O Hf O O Hf O Hf Hf Hf O O O O Hf O Hf O O O O O O O O O O O O O O O Hf Hf O Hf O Hf O O O Hf O Hf O O O O Hf O Hf O Hf Hf Hf O O O O O O O O O Hf Zr O Ge O O O O O O Zr O Zr O O Zr Zr O O O O O Ge O Zr", "tags": "111011110011111000011110100010110000011011011000010000010010110001100001212121212122212122111222111222212211211212212212111122111111212212212211111111111111111111111111", "positions_angstrom": [[1.279, 0.109, 11.983], [2.565, 8.319, 10.644], [1.981, 4.791, 10.035], [6.349, 4.383, 5.667], [6.858, 9.007, 9.147], [3.575, 8.278, 11.936], [1.644, 3.791, 11.269], [4.796, 7.293, 11.513], [3.03, 7.819, 6.019], [0.044, 4.913, 8.398], [0.042, 0.381, 9.691], [8.801, 3.896, 13.936], [7.982, 0.57, 10.157], [5.215, 4.758, 11.047], [1.348, 0.8, 10.506], [4.617, 9.996, 6.188], [5.6, 1.878, 5.673], [1.66, 4.864, 8.454], [2.139, 3.711, 7.422], [2.591, 7.671, 13.126], [7.241, 6.269, 11.765], [7.346, 3.402, 14.493], [2.516, 9.166, 9.276], [7.954, 4.515, 5.931], [5.874, 6.227, 10.882], [3.749, 8.804, 8.368], [10.024, 2.492, 7.353], [2.183, 3.877, 5.801], [6.722, 2.742, 9.825], [4.959, 3.397, 7.747], [1.361, 2.373, 10.587], [9.727, 3.031, 12.917], [3.728, 3.622, 5.371], [8.817, 10.15, 6.067], [9.662, 0.844, 5.336], [1.021, 2.878, 5.205], [1.15, 9.013, 8.366], [7.092, 1.802, 14.228], [6.284, 6.541, 9.313], [2.187, 6.271, 7.859], [0.329, 4.027, 12.214], [4.462, 3.378, 11.399], [5.723, 0.973, 8.146], [9.293, 8.684, 9.874], [2.626, 0.223, 9.716], [6.803, 7.678, 8.218], [1.872, 5.429, 5.392], [10.202, 9.527, 8.85], [5.679, 7.827, 7.049], [2.738, 1.106, 14.229], [5.149, 3.364, 6.119], [10.038, 2.383, 5.725], [9.385, 9.998, 7.569], [8.171, 4.303, 7.547], [5.798, 0.552, 6.564], [4.206, 2.554, 10.0], [9.48, 3.697, 8.295], [8.848, 3.365, 5.185], [8.626, 2.338, 11.946], [4.233, 8.568, 6.854], [7.899, 9.474, 10.295], [9.223, 3.042, 9.705], [7.244, 10.468, 6.184], [8.555, 5.945, 5.415], [9.135, 7.288, 6.134], [3.017, 3.726, 12.108], [5.407, 2.377, 8.927], [8.223, 7.359, 7.493], [0.26, 7.228, 6.312], [1.817, 6.752, 6.347], [8.934, 8.699, 5.333], [8.102, 2.142, 10.427], [1.171, 1.493, 23.344], [5.367, 5.239, 19.724], [3.765, 3.243, 22.259], [10.653, 8.747, 19.71], [9.014, 6.743, 22.236], [4.342, 3.339, 19.952], [2.649, 4.992, 21.963], [6.813, 8.467, 18.136], [7.894, 4.994, 21.951], [3.303, 1.492, 16.414], [5.136, 3.247, 23.732], [7.578, 10.237, 23.769], [6.43, 1.491, 23.355], [9.07, 10.001, 20.15], [3.766, 6.745, 22.256], [6.532, 1.225, 16.144], [9.012, 10.243, 22.235], [2.322, 3.24, 23.78], [4.809, 2.112, 15.225], [10.124, 7.288, 13.467], [2.207, 10.359, 16.554], [6.431, 4.993, 23.352], [10.38, 3.242, 23.711], [1.175, 4.99, 23.346], [10.364, 0.123, 18.066], [5.179, 2.305, 12.354], [4.328, 8.348, 17.831], [5.175, 1.499, 21.774], [5.176, 8.493, 21.772], [7.579, 6.743, 23.767], [2.321, 6.743, 23.773], [3.946, 10.074, 20.154], [7.895, 8.492, 21.948], [10.422, 1.496, 21.754], [8.998, 3.485, 20.078], [1.311, 10.202, 20.264], [10.423, 8.497, 21.756], [6.355, 10.429, 19.548], [4.565, 6.742, 15.89], [6.432, 8.49, 23.351], [8.099, 10.101, 18.376], [7.579, 3.244, 23.769], [1.174, 8.494, 23.343], [4.06, 6.781, 20.08], [3.764, 10.246, 22.255], [5.135, 10.246, 23.727], [9.376, 5.244, 17.954], [2.32, 10.243, 23.776], [0.677, 9.298, 16.752], [1.696, 5.546, 18.518], [4.774, 1.232, 19.586], [7.717, 1.517, 17.9], [10.381, 6.744, 23.71], [5.135, 6.744, 23.732], [9.369, 8.349, 17.937], [5.308, 8.538, 19.62], [6.763, 4.634, 18.358], [2.984, 6.957, 17.387], [0.625, 9.615, 14.482], [10.565, 4.863, 19.632], [9.012, 3.244, 22.236], [0.81, 1.443, 19.558], [2.647, 1.495, 21.961], [10.423, 4.991, 21.758], [5.023, 1.375, 17.593], [2.65, 8.496, 21.962], [5.173, 4.998, 21.773], [1.536, 8.214, 18.224], [10.379, 10.249, 23.709], [7.894, 1.492, 21.958], [9.598, 6.752, 20.067], [6.028, 8.404, 16.11], [2.719, 3.764, 18.512], [10.506, 1.876, 13.788], [1.182, 0.6, 13.632], [6.93, 7.949, 14.391], [4.165, 9.704, 12.451], [7.402, 3.34, 16.169], [7.137, 6.533, 16.559], [1.554, 7.499, 15.75], [7.646, 9.099, 11.83], [5.795, 5.146, 16.298], [5.244, 10.132, 15.281], [8.098, 6.742, 18.422], [2.702, 1.621, 18.686], [10.516, 2.876, 18.107], [8.579, 3.328, 18.045], [8.114, 7.549, 12.967], [4.239, 5.211, 17.92], [7.535, 9.986, 16.336], [1.432, 3.388, 20.13], [2.645, 3.305, 16.613], [6.658, 6.795, 19.921], [1.141, 7.856, 14.052], [6.223, 4.558, 14.387], [4.747, 0.81, 13.576]]}, "run_times": ["melt and quench of 2 cells with the learned potential PET-MAD, 64 runs (168 atoms): 2,061 to 4,903 s each on 4 vCPUs (AMD EPYC, Intel Xeon).", "r²SCAN relaxation, 128 runs (168 atoms): 101 to 600 s each on 16 vCPUs (AMD EPYC, Intel Xeon).", "HSE06 single point, 4 runs (168 atoms): 434 to 776 s each on 16 vCPUs (AMD EPYC, Intel Xeon)."]}